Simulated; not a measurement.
{"formula": "Y2SiO5", "space_group": "P2_1/c", "property": "point defect", "of": {"defect": "Cl on O's site", "site": ["O", "4e", 0.1139, 0.119, 0.94]}, "method": {"name": "HSE06 supercell at one k-point, with the atoms held where r²SCAN left them after a search in PBEsol, and corrected for its size", "program": "VASP 6.6.1, with our DFT code for the band gap and the permittivities, and pydefect 0.10.1 for the correction", "known_error": "Twenty donors' levels were 0.13 eV from measured ones on average, but the eight deeper than 0.1 eV were 0.3 off and the worst 1.2."}, "notes": ["VASP then ran HSE06 on six of the defect's structures and on the perfect cell, with the atoms held. Those are the states that were stable in r²SCAN or might become so, and the hybrid hasn't tested any other charge. The valence-band top is the perfect cell's highest level, moved by r²SCAN's step from its k-point to the true top, and the gap of 6.5 eV is HSE06's by our DFT code.", "Only the nearest neighbours are listed, so longer bonds may be left out.", "The remaining notes are on the crystal's structure and ground state.", "The gap in r²SCAN is typically 20 to 30% too narrow, by our tests."], "caution": "Some of these results are doubtful; see the notes after them.", "values": {"host_band_gap_eV": 6.52, "stable_charges": null, "transition_levels": [{"charges": "+1/-1", "above_valence_band_eV": null, "below_conduction_band_eV": null}]}, "structure": {"cell": {"a": 9.051, "b": 6.872, "c": 6.689, "beta": 106.13}, "sites": [["Y", "4e", 0.0268, 0.1253, 0.2325], ["Y", "4e", 0.3763, 0.1394, 0.0621], ["Si", "4e", 0.2995, 0.5884, 0.0277], ["O", "4e", 0.1153, 0.6352, 0.9922], ["O", "4e", 0.1139, 0.119, 0.94], ["O", "4e", 0.292, 0.0713, 0.3404], ["O", "4e", 0.3747, 0.0487, 0.728], ["O", "4e", 0.3961, 0.7188, 0.5216]], "relaxed_in": "r²SCAN", "starting_structure": "a calculated one from the Open Quantum Materials Database"}, "ground_state": {"method": "r²SCAN", "program": "our DFT code", "energy_above_hull_meV_per_atom": 12, "magnetic_order": "none"}, "notes_on_the_results": {"notes": ["Charges from +1 to −3 were calculated, in a supercell of 64 atoms whose images lie 9.6 Å apart. There, at one mean-value k-point, away from Γ, VASP relaxed 21 defect structures with PBEsol, and then, with r²SCAN, the best at each charge that the defect held. A relaxation stops, often at its first step in the second functional, once it is predicted to gain under 4 meV more in the first or 8 meV in the second, and that gain is counted. One that runs out of steps may have up to 50 meV left. The size correction (after Kumagai and Oba) uses a static permittivity of 12.0 to 13.8 by axis. Of three sites it is on the one that is lowest at a charge of +1, by 0.66 and 0.67 eV in PBEsol. Its other charges were started only there, and on another site its levels may differ. Of the five sites that O has, only three were calculated.", "The study in r²SCAN has these doubts. A charge more negative than −1 would be unusual for this defect, and isn't counted. Its last electrons may be trapped on the host's atoms beside it. By this method an electron also traps itself in the perfect crystal, by 0.55 eV, so no more than the rest of its depth binds it to the defect. Whether a charge more negative than −1 is stable isn't known, since that turns on an energy that this method can't give. The hybrid ran only on its structures, so a level beside a charge of −2 isn't settled here either.", "As the Fermi level rises through the gap, the defect's charge seems to go from +1 to −1, then −2. (+1/−1) isn't settled: at a charge of 0, the study in r²SCAN, with self-interaction taken out, traps its electron, and the hybrid binds it less than that study does, and by under 0.6 eV if at all, on a structure from that study. Whatever that state's energy, the charges +1 and −1 cross 5.76 eV above the valence-band top and 0.76 eV below the conduction-band bottom, so the donor level is at least that deep. The charge of −1 may not be stable at all, since the state at a charge of 0 may lie lower. (−1/−2) isn't settled, and came out 6.12 eV above the valence-band top and 0.40 eV below the conduction-band bottom.", "Counting from the valence-band top, the study from r²SCAN's energies, in the same gap, has (+1/0) at 5.52 eV; (0/−1) unsettled at 5.89 eV; (−1/−2) at 6.04 eV. That study's energy at a charge of 0 isn't plain r²SCAN's, whose self-interaction tends to spread a carrier. The trapped electron's energy is taken from its orbital, as calculated in the same structure without that carrier. Not all of that study's levels are settled.", "At a charge of +1, it has 4 Y at 2.52 to 2.69 Å and 5 O at 2.70 to 3.03 Å, where O had 4 Y at 2.23 to 2.30 Å and 4 O at 2.73 to 2.91 Å, and lies 0.3 Å off the site. At a charge of −1, it has 4 Y at 2.55 to 2.72 Å and 3 O at 2.72 to 2.87 Å, where O had 4 Y at 2.23 to 2.30 Å and 2 O at 2.73 to 2.86 Å, and lies 0.3 Å off the site, and one O atom has moved 1.2 Å away from the defect's site. At a charge of −2, with one unpaired electron and 60% of the atoms' spin on three Y, it has 4 Y at 2.56 to 2.72 Å and 4 O at 2.73 to 3.11 Å, where O had 4 Y at 2.23 to 2.30 Å and 3 O at 2.73 to 2.91 Å, and lies 0.3 Å off the site, and one O atom has moved 1.4 Å away from the defect's site.", "With self-interaction taken out, the study in r²SCAN traps an electron 1.00 eV from the conduction-band bottom, at a charge of 0. Methods can differ by half an eV or more on such a carrier, even on one structure.", "These further numbers aren't settled. A state at a charge of 0 isn't counted, since a carrier is bound less than in r²SCAN with its self-interaction taken out. If it is counted, then by HSE06's own states, at +1, 0, −1, −2 and −3, the metastable (+1/0) lies 0.53 eV below the conduction-band bottom.", "HSE06 often makes so wide a gap too narrow, by a few tenths of an eV or, in the widest, by over 2 eV, so levels may lie further from one edge or both than is given, and one just inside the true gap may be missed.", "The remaining notes are on the crystal's structure and ground state.", "The crystal lies 12 meV per atom above another structure of this formula, a measured one (COD 1542007) in space group C2/c."]}, "run_times": {"this_property": ["Our DFT code, r²SCAN single point (32 atoms, 24 k-points): 12 s on 4 vCPUs (AMD EPYC).", "Our DFT code, HSE06 single point with band energies (32 atoms, 18 k-points, bands at 2 k-points): 91 s on 16 vCPUs (AMD EPYC).", "Our DFT code, r²SCAN single point with band energies (32 atoms, 54 k-points, bands at 4 k-points): 13 s on 16 vCPUs (AMD EPYC).", "Our DFT code, r²SCAN DFPT Γ-point phonons, permittivity and Born charges with their ground state (32 atoms, 24 k-points, further k-points of its own for the field's response): 72 s on 16 vCPUs (AMD EPYC).", "pydefect, finite-size charge corrections, 34 runs: 2 to 4 s each on 4 vCPUs, summing to 84 s.", "Its runs, timed or not, include those on the perfect crystal, and the semilocal search for the defect's structures."]}}